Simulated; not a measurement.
{"formula": "Cs3B6H12S4Br", "space_group": "P6_3mc", "property": "elastic stiffness", "method": {"name": "r²SCAN, from the stresses under strains of about 1% with the atoms relaxed, at 0 K", "program": "dft", "known_error": "In our tests of r²SCAN on semiconductors and insulators without moments, the bulk modulus was typically 6% from the measured one (167 crystals), and the shear modulus 4%, mostly too high (57)."}, "notes": ["The constants are the independent ones, in Voigt's notation, with x along a and y in the plane of a and b.", "The first three moduli are a polycrystal's, as Hill's means of Reuss's and Voigt's bounds, and they give the sound speeds and the Debye temperature. The hydrostatic bulk modulus is a single crystal's, in the limit of zero pressure. The minimum conductivity is Cahill's estimate of what vibrations alone would carry in the same solid fully disordered, at high temperature, and isn't the crystal's.", "An elastically stable crystal can still have unstable vibrations.", "The remaining notes are on the crystal's structure and ground state.", "The gap in r²SCAN is typically 20 to 30% too narrow, by our tests."], "values": {"bulk_modulus_GPa": 13.2, "shear_modulus_GPa": 8.4, "young_modulus_GPa": 20.7, "poisson_ratio": 0.24, "elastically_stable": true, "elastic_constants_GPa": {"C11": 22.9, "C12": 6.5, "C13": 8.6, "C33": 26.2, "C44": 8.9}, "density_g_per_cm3": 2.73, "hydrostatic_bulk_modulus_GPa": 13.1, "bulk_modulus_bounds_GPa": [13.1, 13.3], "shear_modulus_bounds_GPa": [8.3, 8.4], "universal_anisotropy_index": 0.06, "bulk_over_shear_modulus": 1.57, "young_moduli_along_x_y_z_GPa": [19.4, 19.4, 21.2], "linear_compressibilities_along_x_y_z_per_TPa": [28.3, 28.3, 19.6], "longitudinal_sound_speed_km_per_s": 2.99, "transverse_sound_speed_km_per_s": 1.75, "mean_sound_speed_km_per_s": 1.94, "debye_temperature_K": 229, "minimum_lattice_thermal_conductivity_W_per_m_K": 0.57}, "structure": {"cell": {"a": 10.479, "c": 8.735}, "sites": [["Cs", "6c", 0.159, 0.841, 0], ["B", "6c", 0.2349, 0.7651, 0.3727], ["B", "6c", 0.432, 0.568, 0.662], ["H", "6c", 0.4297, 0.5703, 0.8003], ["H", "6c", 0.4939, 0.5061, 0.6113], ["H", "12d", 0.1089, 0.4107, 0.329], ["S", "2b", "1/3", "2/3", 0.2904], ["S", "6c", 0.2311, 0.7689, 0.5925], ["Br", "2a", 0, 0, 0.2528]], "relaxed_in": "r²SCAN", "starting_structure": "a calculated one from the Materials Project"}, "ground_state": {"method": "r²SCAN", "program": "dft", "energy_above_hull_meV_per_atom": 0, "magnetic_order": "none"}, "run_times": {"this_property": ["r²SCAN relaxation in a fixed cell for the elastic constants, 5 runs (52 atoms, 36 k-points): from 23 s (2 steps) to 86 s (5 steps) on 16 vCPUs (AMD EPYC), summing to 4.4 min."]}}